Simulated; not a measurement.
{"formula": "Li15Au4", "space_group": "I-43d", "property": "electric field gradients and quadrupole couplings", "method": {"name": "r²SCAN", "program": "dft", "known_error": "These runs use's own PAW data, which differ from the ground state's."}, "notes": ["The gradients are for atoms at rest. Vzz is the tensor's principal value of largest size. A coupling is the size of eQVzz/h, for the isotope's tabulated quadrupole moment Q (Stone, IAEA, INDC(NDS)-0833, 2021). A site's number counts its element's sites in the structure's order.", "Spin–orbit coupling is left out, which can move the gradients at and beside Au. In our tests it moved some heavy elements' by next to nothing, and Bi's in Bi₂Se₃ by over half."], "caution": "Some of these results are doubtful; see the notes after them.", "values": {"sites": {"Li1": {"Vzz_1e21_V_per_m2": 0.0}, "Li2": {"Vzz_1e21_V_per_m2": 0.07, "asymmetry": 0.48, "isotope": "7Li", "quadrupole_coupling_size_MHz": 0.069, "highest_NQR_line_MHz": 0.036}, "Au": {"Vzz_1e21_V_per_m2": -2.56, "asymmetry": 0.0, "Vzz_axis": "along ⟨111⟩", "isotope": "197Au", "quadrupole_coupling_size_MHz": 33.9, "highest_NQR_line_MHz": 17.0}}}, "structure": {"cell": {"a": 10.76}, "sites": [["Li", "12a", 0.375, 0, 0.25], ["Li", "48e", 0.0393, 0.3809, 0.1553], ["Au", "16c", 0.2056, 0.2056, 0.2056]], "relaxed_in": "r²SCAN", "starting_structure": "a calculated one from the Materials Project"}, "ground_state": {"method": "r²SCAN", "program": "dft", "energy_above_hull_meV_per_atom": 0, "magnetic_order": "none"}, "notes_on_the_results": {"notes": ["At Au, a coarser mesh of k-points changes the gradient by 16%.", "Among the atoms of Au, Vzz lies along 4 different directions.", "By Löwdin's projections in the DFT code, Au's d orbitals hold 9.87 electrons, and dxy + dx²−y² − (dxz + dyz)/2 − dz² is 0.00, with z along the axis of Vzz. These counts move charge from anions to cations, so they compare only between sites with like neighbours, and to about 0.03 electron. A positive imbalance makes Vzz more positive, but uneven p orbitals, which aren't counted, often outweigh it.", "At Li1, Vzz is under 0.005 in size, and is counted as zero.", "The gradient at Au is less sure than the known error says. Those of linear gold(I) were 11 to 38% too small, and those of square-planar gold(III) up to 1.9 mm/s off, most of all where the measured one is near zero.", "At Li2, a coarser mesh of k-points may change the gradient by up to a quarter, or by 0.04 × 10²¹ V/m² where it is small."]}, "run_times": {"this_property": ["r²SCAN single point with electric field gradients (38 atoms, 6×6×6 k-mesh): 85 s on 4 vCPUs (Intel Xeon).", "r²SCAN single point with electric field gradients on a coarser k-mesh as a check (38 atoms, 5×5×5 k-mesh): 2.1 min on 4 vCPUs (Intel Xeon).", "r²SCAN single point (38 atoms, 6×6×6 k-mesh): 23 s on 16 vCPUs (AMD EPYC).", "Together these used 20 vCPU-minutes."]}}